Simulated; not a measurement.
{"material": "amorphous Si₆₀Al₄₀ oxynitride with 36% N", "family": "silicate glasses and oxynitrides", "design": {"base": "Si", "second": "Al", "second_percent": 40, "third": null, "third_percent": 0, "fourth": null, "fourth_percent": 0, "nitrogen": 36}, "nominal_atomic_percent": {"Al": 15.84, "N": 21.74, "O": 38.66, "Si": 23.76}, "method": "One cell of this glass, which learned potentials quenched from the melt and DFT then relaxed. One cell's values scatter about the glass's. Springs kept the hot anions from pairing. So fast a quench leaves more disorder than a real glass has, and the composition may really crystallise or unmix. VASP then calculated the cells in r²SCAN+rVV10 at one k-point, without spin. A cell counts as relaxed if no force is over 0.15 eV/Å. A learned potential proposes how the ions follow a strain or a field, and directions in which it slides are pinned. That can leave one cell's modulus a fifth too high. The moduli are Voigt's averages, an upper bound. Neighbours are counted within 1.32 times the cation's usual distance to its three nearest anions, and their means are over the cations. The mean bond length averages each kind of bond's median. The formation energy is from the elements' crystals and molecules, whose runs had their own cutoff and k-meshes, with no correction. The electrons' responses are plain r²SCAN's. The spectrum is of independent electrons on a finer mesh, with the empty bands raised by HSE06's shift. Tauc's line is fitted where α is 30,000 to 200,000 per cm, and no gap is given where it ends well below the cells' lowest transitions. The index is at 633 nm, from ε∞ in a finite field, with that spectrum's dispersion.", "check_against_measurements": {"summary": "Against measurements on dense films and bulk glasses of oxides and oxynitrides, this method's mean error, and its root-mean-square error in a change, were: density 1% low and 5% (45 cases); Young's modulus 18% low and 21% (29 cases); index 1% high and 3% (34 cases); dielectric constant κ 3% low and 37% (76 cases); Tauc gap 13% low and 23% (31 cases, and 1 with no value). Over amorphous materials of all sorts, they were 1% high and 2% for 50 bond lengths, and 1% high and 13% for 53 coordination numbers. No formation energy or thermal conductivity was compared.", "properties": {"density": {"bar": "met", "least_change_taken_as_resolved": "12%"}, "Young's modulus": {"bar": "missed, with an error in a change of 21% (23% among films), against a bar of 11% and 64% for predicting no change", "least_change_taken_as_resolved": "26%"}, "refractive index": {"bar": "missed, with an error in a change of 4.1% among films, against a bar of 3.5% and 19% for predicting no change", "least_change_taken_as_resolved": "7%"}, "dielectric constant κ": {"bar": "missed, with an error in a change of 37% (45% among films), against a bar of 15% and 90% for predicting no change", "least_change_taken_as_resolved": "45%"}, "Tauc gap": {"bar": "missed, with an error in a change of 23%, against a bar of 9% and 39% for predicting no change", "least_change_taken_as_resolved": "26%"}, "mean bond length": {"bar": "missed, with an error in a change of 2.7% among films, against a bar of 2% and 22% for predicting no change", "least_change_taken_as_resolved": "4%"}, "mean coordination number": {"bar": "missed, with an error in a change of 13% (15% among films), against a bar of 10% and 69% for predicting no change", "least_change_taken_as_resolved": "17%"}}}, "atoms_in_the_cell": {"Al": 16, "N": 22, "O": 39, "Si": 24}, "density_g_per_cm3": 2.778, "youngs_modulus_gpa": 146.753, "mean_coordination": 4.15, "mean_bond_length_angstrom": 1.744, "formation_energy_ev_per_atom": -2.283, "bulk_modulus_gpa": 95.749, "shear_modulus_gpa": 58.958, "failures": [], "structure_from_the_learned_potential": {"cubic_cell_side_angstrom": 10.695, "positions_angstrom": {"Al": [[2.588, 6.623, 8.295], [5.303, 5.839, 9.4], [10.041, 3.73, 9.782], [6.194, 10.237, 5.435], [6.909, 6.492, 0.979], [8.925, 8.725, 1.556], [4.295, 4.795, 0.925], [1.113, 10.688, 5.708], [3.491, 2.108, 5.525], [0.392, 3.868, 4.863], [7.736, 1.009, 2.713], [3.828, 4.414, 3.972], [6.016, 8.879, 2.821], [2.735, 3.685, 9.806], [3.351, 0.722, 0.183], [5.034, 1.193, 3.132]], "N": [[9.302, 1.911, 3.119], [9.924, 2.392, 0.44], [7.735, 0.773, 4.937], [2.48, 6.328, 6.44], [4.359, 4.204, 5.82], [2.452, 1.872, 9.714], [2.978, 9.629, 0.277], [6.507, 2.599, 3.322], [3.505, 0.505, 2.276], [2.498, 4.363, 0.878], [6.4, 8.622, 4.571], [10.066, 2.567, 5.617], [6.301, 5.149, 7.932], [6.901, 3.182, 6.329], [0.898, 6.615, 1.66], [9.703, 8.05, 0.015], [1.565, 7.408, 9.603], [5.134, 9.7, 6.967], [0.757, 0.887, 7.32], [5.137, 1.142, 5.036], [4.357, 7.215, 8.548], [2.729, 10.008, 8.456]], "O": [[6.522, 5.845, 5.292], [3.53, 2.679, 3.551], [0.154, 3.267, 8.324], [7.472, 5.169, 2.033], [6.264, 10.665, 2.641], [1.282, 7.528, 4.285], [5.211, 6.258, 0.538], [7.282, 6.27, 9.948], [10.491, 5.322, 10.298], [10.308, 10.607, 4.875], [9.027, 6.277, 7.863], [8.403, 4.021, 8.887], [0.567, 9.91, 9.703], [1.167, 1.703, 2.151], [4.355, 8.581, 2.458], [4.392, 4.364, 9.85], [5.007, 1.137, 0.077], [2.559, 9.684, 5.821], [7.22, 8.09, 1.695], [9.86, 8.283, 2.902], [8.662, 7.566, 5.641], [2.573, 4.674, 8.247], [8.775, 1.771, 7.766], [4.985, 4.773, 2.713], [7.465, 1.587, 0.72], [1.659, 9.184, 2.523], [0.313, 7.709, 6.707], [0.331, 3.985, 2.795], [6.502, 2.334, 9.028], [0.087, 5.465, 5.341], [8.871, 10.65, 9.801], [5.873, 3.472, 0.878], [2.064, 1.184, 4.662], [2.019, 3.528, 5.751], [9.225, 8.877, 8.055], [2.412, 5.225, 3.477], [8.857, 10.539, 1.613], [3.371, 1.227, 7.098], [6.708, 7.686, 7.134]], "Si": [[5.993, 4.675, 6.348], [10.337, 2.149, 7.268], [10.449, 2.537, 2.086], [6.429, 4.006, 2.37], [9.446, 7.629, 7.052], [3.137, 9.473, 1.933], [1.051, 6.724, 5.63], [2.088, 0.944, 8.36], [7.803, 5.565, 8.591], [6.164, 2.157, 10.59], [0.295, 6.831, 0.006], [0.708, 7.894, 2.844], [8.955, 0.953, 0.355], [9.774, 9.3, 9.521], [2.407, 1.47, 3.103], [2.01, 9.092, 9.716], [3.523, 10.192, 6.997], [9.425, 1.255, 4.708], [5.291, 8.199, 7.647], [2.834, 4.698, 6.598], [7.572, 2.83, 7.919], [1.561, 5.084, 2.089], [7.052, 7.412, 5.51], [6.631, 2.079, 5.028]]}}, "structure_relaxed_by_dft": {"cubic_cell_side_angstrom": 10.68, "positions_angstrom": {"Al": [[2.586, 6.606, 8.289], [5.308, 5.831, 9.387], [10.037, 3.729, 9.76], [6.197, 10.222, 5.43], [6.907, 6.481, 0.979], [8.902, 8.712, 1.562], [4.298, 4.788, 0.922], [1.117, 10.664, 5.699], [3.488, 2.115, 5.526], [0.381, 3.875, 4.85], [7.714, 0.998, 2.704], [3.817, 4.412, 3.967], [5.994, 8.864, 2.811], [2.747, 3.671, 9.797], [3.337, 0.714, 0.179], [5.019, 1.196, 3.132]], "N": [[9.274, 1.911, 3.109], [9.916, 2.393, 0.431], [7.725, 0.76, 4.928], [2.484, 6.314, 6.435], [4.359, 4.187, 5.813], [2.432, 1.866, 9.713], [2.984, 9.601, 0.277], [6.494, 2.589, 3.318], [3.492, 0.491, 2.281], [2.498, 4.358, 0.876], [6.381, 8.606, 4.562], [10.054, 2.564, 5.6], [6.304, 5.14, 7.919], [6.899, 3.18, 6.316], [0.89, 6.612, 1.661], [9.687, 8.046, 0.018], [1.55, 7.394, 9.582], [5.143, 9.699, 6.969], [0.751, 0.883, 7.309], [5.127, 1.142, 5.038], [4.351, 7.202, 8.536], [2.731, 9.997, 8.448]], "O": [[6.525, 5.828, 5.268], [3.538, 2.668, 3.537], [0.154, 3.282, 8.292], [7.474, 5.156, 2.026], [6.24, 10.648, 2.634], [1.299, 7.529, 4.275], [5.21, 6.252, 0.534], [7.283, 6.264, 9.936], [10.465, 5.316, 10.291], [10.304, 10.587, 4.855], [9.033, 6.267, 7.846], [8.39, 4.011, 8.885], [0.568, 9.901, 9.695], [1.157, 1.704, 2.164], [4.328, 8.554, 2.476], [4.403, 4.349, 9.833], [4.993, 1.128, 0.093], [2.574, 9.672, 5.813], [7.2, 8.077, 1.696], [9.826, 8.259, 2.912], [8.657, 7.555, 5.625], [2.579, 4.651, 8.237], [8.765, 1.771, 7.754], [4.984, 4.775, 2.719], [7.453, 1.594, 0.725], [1.625, 9.191, 2.503], [0.325, 7.725, 6.69], [0.325, 3.987, 2.794], [6.49, 2.323, 9.014], [0.093, 5.469, 5.343], [8.848, 10.642, 9.785], [5.853, 3.467, 0.885], [2.068, 1.179, 4.666], [2.022, 3.524, 5.723], [9.206, 8.873, 8.039], [2.4, 5.217, 3.477], [8.829, 10.519, 1.611], [3.363, 1.239, 7.102], [6.696, 7.661, 7.113]], "Si": [[5.992, 4.668, 6.336], [10.323, 2.149, 7.248], [10.424, 2.537, 2.083], [6.426, 3.998, 2.377], [9.443, 7.626, 7.035], [3.12, 9.45, 1.932], [1.067, 6.727, 5.623], [2.075, 0.946, 8.354], [7.805, 5.56, 8.577], [6.147, 2.152, 10.577], [0.288, 6.827, 0.006], [0.695, 7.888, 2.844], [8.945, 0.955, 0.358], [9.756, 9.294, 9.509], [2.4, 1.459, 3.105], [2.009, 9.074, 9.702], [3.532, 10.188, 6.992], [9.413, 1.248, 4.693], [5.28, 8.183, 7.625], [2.834, 4.685, 6.59], [7.561, 2.83, 7.905], [1.56, 5.085, 2.083], [7.048, 7.399, 5.485], [6.626, 2.069, 5.022]]}}, "run_times": ["melt and quench on the learned potential PET-MAD-S 1.6 (with VASP's single points, to correct its pressure), 6 runs (101 atoms): 3,281 to 7,999 s each on 4 vCPUs (AMD EPYC, Intel Xeon).", "r²SCAN+rVV10 relaxation in VASP, 6 runs (101 atoms): 188 to 410 s each on 16 vCPUs (AMD EPYC, Intel Xeon).", "r²SCAN response to a field in VASP, 4 runs (101 atoms): 552 to 1,775 s each on 16 vCPUs (AMD EPYC, Intel Xeon).", "r²SCAN+rVV10 force constants in VASP, 4 runs (101 atoms): 332 to 687 s each on 16 vCPUs (AMD EPYC, Intel Xeon).", "r²SCAN+rVV10 elastic constants in VASP, 6 runs (101 atoms): 553 to 1,101 s each on 16 vCPUs (AMD EPYC, Intel Xeon).", "HSE06 levels in VASP, 4 runs (101 atoms): 80 to 164 s each on 16 vCPUs (AMD EPYC, Intel Xeon).", "r²SCAN optical spectrum in VASP, 4 runs (101 atoms): 350 to 753 s each on 16 vCPUs (AMD EPYC, Intel Xeon).", "r²SCAN response to a field in VASP (again, by damped steps, as the Born charges had missed their sum rule) (101 atoms): 913 s on 16 vCPUs (Intel Xeon)."]}